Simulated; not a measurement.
{"material": "amorphous Al₀.₆Sc₀.₄O₁.₅ on 4H-SiC", "family": "amorphous insulators on GaN and silicon carbide", "design": {"channel": "4H-SiC", "host": "Al", "guest": "Sc", "share": 0.4, "nitrogen": 0}, "what": "one periodic stack of amorphous Al₀.₆Sc₀.₄O₁.₅ and 4H-SiC(0001), with two interfaces", "formula": "Al25Sc17C120H24O75Si120", "method": "Quenched from the melt with the learned potential PET-MAD, and partly relaxed in r²SCAN with the channel's inner planes held. The barriers use this stack's line-up, HSE06 edges for the channel, and dielectric-dependent PBE0 edges for the vibrating glass. The channel is two mirrored halves, whose backs are capped with hydrogen and face each other across a gap.", "check_against_measurements": {"summary": "Barriers for holes were compared with 18 photoemission values from three groups, mostly of simple oxides on GaN. A change of insulator within one group's values was 0.63 eV off, against 1.03 eV for predicting no change, but among the metal oxides alone it was hardly better than predicting no change. Barriers for electrons failed the same check (1.6 eV off, no better than no change), and oxynitrides, the interface's own dipole and the other properties are unchecked.", "properties": {"barrier for holes": {"bar": "missed, with an error in a change of 0.63 eV, where 0.5 was allowed and predicting no change gives 1.03", "least_change_taken_as_resolved": "0.65 eV"}}, "failed": {"barrier for electrons": "an error in a change of 1.63 eV, against a bar of 0.50 and 1.60 for predicting no change"}}, "known_limit": "Against 12 measured cases on GaN and SiC, ten of this method's conduction edges were within about 0.8 eV, as often high as low. MgO's was about 3 eV too low, and that of an oxide of Al and Ti 1.5 eV too high. So a change in the barrier for electrons between insulators was no better than predicting none.", "caveats": ["By our own rule, a cell is partly crystallised if its cations' strongest Bragg peak is over half a perfect crystal's. Glassy ones have 0.15 to 0.4 of it, and some lie between.", "The hybrid's gaps of these glasses can miss those of real films by about 2 eV either way. Silica's is 9.9 eV against a measured 8.9 (Afanas'ev and Stesmans, 2000), and MgO's barriers on GaN are 2.3 eV for holes and 0.1 for electrons, against a measured 1.2 and 2.8 (Supardan and colleagues, 2019)."], "against_photoemission": "This very pair wasn't compared. In the check's Al₂O₃ on 4H-SiC, the insulator's conduction edge over the channel's valence edge is 0.82 eV below one group's measured value, and the barrier for holes is 0.71 eV above one group's measured value. This design may miss by another amount.", "quench_ps": 13.8, "partly_crystallised": false, "strongest_bragg_peak_of_the_cations": 0.304, "barriers_ev": {"electrons": 0.575, "holes": 2.801}, "r2scan_gap_at_one_k_point_ev": 2.465, "largest_force_left_ev_angstrom": 0.091, "structure_from_learned_potential": {"lattice_angstrom": [[9.228, 5.328, 0.0], [-9.228, 5.328, 0.0], [0.0, 0.0, 44.584]], "sites_fractional": [["Si", 0.0044, 0.5009, 0.6151], ["Si", 0.1704, 0.8353, 0.6146], ["Si", 0.007, 0.001, 0.6148], ["Si", 0.1668, 0.3341, 0.6158], ["Si", 0.3365, 0.6695, 0.6169], ["Si", 0.3362, 0.1663, 0.6147], ["Si", 0.4996, 0.496, 0.6179], ["Si", 0.67, 0.8346, 0.6153], ["Si", 0.501, 0.0013, 0.6134], ["Si", 0.6695, 0.3345, 0.6144], ["Si", 0.8351, 0.6685, 0.6145], ["Si", 0.8384, 0.1695, 0.6149], ["C", 0.1692, 0.6677, 0.6013], ["C", 0.3347, 0.001, 0.5997], ["C", 0.1701, 0.1682, 0.6012], ["C", 0.3358, 0.5012, 0.6025], ["C", 0.5031, 0.8344, 0.601], ["C", 0.5019, 0.3329, 0.6011], ["C", 0.6659, 0.6644, 0.6016], ["C", 0.839, 0.0021, 0.6014], ["C", 0.6703, 0.168, 0.6006], ["C", 0.8368, 0.5023, 0.6013], ["C", 0.0023, 0.8335, 0.6004], ["C", 0.0021, 0.3351, 0.6002], ["Si", 0.1671, 0.6666, 0.5587], ["Si", 0.3334, 0.0002, 0.5579], ["Si", 0.167, 0.1669, 0.5585], ["Si", 0.334, 0.5005, 0.5594], ["Si", 0.5003, 0.833, 0.5586], ["Si", 0.5, 0.3334, 0.5586], ["Si", 0.6657, 0.6657, 0.5589], ["Si", 0.8345, 0.0005, 0.5586], ["Si", 0.6674, 0.1669, 0.5582], ["Si", 0.834, 0.5005, 0.5584], ["Si", 0.0002, 0.8333, 0.5581], ["Si", 0.0005, 0.3338, 0.5582], ["C", 0.1667, 0.5, 0.5442], ["C", 0.3333, 0.8333, 0.5442], ["C", 0.1667, 1.0, 0.5442], ["C", 0.3333, 0.3333, 0.5442], ["C", 0.5, 0.6667, 0.5442], ["C", 0.5, 0.1667, 0.5442], ["C", 0.6667, 0.5, 0.5442], ["C", 0.8333, 0.8333, 0.5442], ["C", 0.6667, 1.0, 0.5442], ["C", 0.8333, 0.3333, 0.5442], ["C", 0.0, 0.6667, 0.5442], ["C", 0.0, 0.1667, 0.5442], ["Si", 0.1667, 0.5, 0.5017], ["Si", 0.3333, 0.8333, 0.5017], ["Si", 0.1667, 1.0, 0.5017], ["Si", 0.3333, 0.3333, 0.5017], ["Si", 0.5, 0.6667, 0.5017], ["Si", 0.5, 0.1667, 0.5017], ["Si", 0.6667, 0.5, 0.5017], ["Si", 0.8333, 0.8333, 0.5017], ["Si", 0.6667, 1.0, 0.5017], ["Si", 0.8333, 0.3333, 0.5017], ["Si", 0.0, 0.6667, 0.5017], ["Si", 0.0, 0.1667, 0.5017], ["C", 0.1667, 0.6667, 0.4876], ["C", 0.3333, 0.0, 0.4876], ["C", 0.1667, 0.1667, 0.4876], ["C", 0.3333, 0.5, 0.4876], ["C", 0.5, 0.8333, 0.4876], ["C", 0.5, 0.3333, 0.4876], ["C", 0.6667, 0.6667, 0.4876], ["C", 0.8333, 0.0, 0.4876], ["C", 0.6667, 0.1667, 0.4876], ["C", 0.8333, 0.5, 0.4876], ["C", 0.0, 0.8333, 0.4876], ["C", 0.0, 0.3333, 0.4876], ["Si", 0.1667, 0.6667, 0.4452], ["Si", 0.3333, 0.0, 0.4452], ["Si", 0.1667, 0.1667, 0.4452], ["Si", 0.3333, 0.5, 0.4452], ["Si", 0.5, 0.8333, 0.4452], ["Si", 0.5, 0.3333, 0.4452], ["Si", 0.6667, 0.6667, 0.4452], ["Si", 0.8333, 0.0, 0.4452], ["Si", 0.6667, 0.1667, 0.4452], ["Si", 0.8333, 0.5, 0.4452], ["Si", 0.0, 0.8333, 0.4452], ["Si", 0.0, 0.3333, 0.4452], ["C", 1.0, 0.5, 0.4312], ["C", 0.1667, 0.8333, 0.4312], ["C", 0.0, 0.0, 0.4312], ["C", 0.1667, 0.3333, 0.4312], ["C", 0.3333, 0.6667, 0.4312], ["C", 0.3333, 0.1667, 0.4312], ["C", 0.5, 0.5, 0.4312], ["C", 0.6667, 0.8333, 0.4312], ["C", 0.5, 1.0, 0.4312], ["C", 0.6667, 0.3333, 0.4312], ["C", 0.8333, 0.6667, 0.4312], ["C", 0.8333, 0.1667, 0.4312], ["Si", 1.0, 0.5, 0.3888], ["Si", 0.1667, 0.8333, 0.3888], ["Si", 0.0, 0.0, 0.3888], ["Si", 0.1667, 0.3333, 0.3888], ["Si", 0.3333, 0.6667, 0.3888], ["Si", 0.3333, 0.1667, 0.3888], ["Si", 0.5, 0.5, 0.3888], ["Si", 0.6667, 0.8333, 0.3888], ["Si", 0.5, 1.0, 0.3888], ["Si", 0.6667, 0.3333, 0.3888], ["Si", 0.8333, 0.6667, 0.3888], ["Si", 0.8333, 0.1667, 0.3888], ["C", 0.1667, 0.6667, 0.3746], ["C", 0.3333, 0.0, 0.3746], ["C", 0.1667, 0.1667, 0.3746], ["C", 0.3333, 0.5, 0.3746], ["C", 0.5, 0.8333, 0.3746], ["C", 0.5, 0.3333, 0.3746], ["C", 0.6667, 0.6667, 0.3746], ["C", 0.8333, 0.0, 0.3746], ["C", 0.6667, 0.1667, 0.3746], ["C", 0.8333, 0.5, 0.3746], ["C", 0.0, 0.8333, 0.3746], ["C", 0.0, 0.3333, 0.3746], ["H", 0.1667, 0.6667, 0.3506], ["H", 0.3333, 0.0, 0.3506], ["H", 0.1667, 0.1667, 0.3506], ["H", 0.3333, 0.5, 0.3506], ["H", 0.5, 0.8333, 0.3506], ["H", 0.5, 0.3333, 0.3506], ["H", 0.6667, 0.6667, 0.3506], ["H", 0.8333, 0.0, 0.3506], ["H", 0.6667, 0.1667, 0.3506], ["H", 0.8333, 0.5, 0.3506], ["H", 0.0, 0.8333, 0.3506], ["H", 0.0, 0.3333, 0.3506], ["Si", 0.9987, 0.4998, 0.0004], ["Si", 0.1629, 0.8332, 0.0005], ["Si", 0.9965, 0.001, 0.0021], ["Si", 0.1618, 0.3315, 0.9991], ["Si", 0.3296, 0.67, 0.9986], ["Si", 0.3291, 0.1663, 0.999], ["Si", 0.4998, 0.4975, 0.9981], ["Si", 0.6642, 0.8349, 0.0007], ["Si", 0.4956, 0.0027, 0.9978], ["Si", 0.6666, 0.3356, 0.0002], ["Si", 0.8341, 0.6684, 0.9999], ["Si", 0.8326, 0.1652, 0.0015], ["C", 0.1644, 0.668, 0.0145], ["C", 0.3301, 0.9999, 0.0133], ["C", 0.1651, 0.1676, 0.0142], ["C", 0.333, 0.5013, 0.0117], ["C", 0.497, 0.8359, 0.013], ["C", 0.4977, 0.3324, 0.0134], ["C", 0.6642, 0.6657, 0.0132], ["C", 0.8303, 0.9993, 0.0156], ["C", 0.6644, 0.1668, 0.0133], ["C", 0.8321, 0.501, 0.0141], ["C", 0.9992, 0.8346, 0.0148], ["C", 0.9977, 0.3332, 0.0145], ["Si", 0.1665, 0.6671, 0.0566], ["Si", 0.3329, 0.9998, 0.0561], ["Si", 0.1668, 0.1671, 0.0564], ["Si", 0.3336, 0.5004, 0.0554], ["Si", 0.4991, 0.834, 0.0559], ["Si", 0.4994, 0.3334, 0.0561], ["Si", 0.6658, 0.666, 0.0561], ["Si", 0.8328, 0.9999, 0.0572], ["Si", 0.6659, 0.1664, 0.0562], ["Si", 0.8331, 0.5002, 0.0564], ["Si", 0.0002, 0.8334, 0.0569], ["Si", 0.9998, 0.3334, 0.0566], ["C", 0.1667, 0.5, 0.0705], ["C", 0.3333, 0.8333, 0.0705], ["C", 0.1667, 1.0, 0.0705], ["C", 0.3333, 0.3333, 0.0705], ["C", 0.5, 0.6667, 0.0705], ["C", 0.5, 0.1667, 0.0705], ["C", 0.6667, 0.5, 0.0705], ["C", 0.8333, 0.8333, 0.0705], ["C", 0.6667, 1.0, 0.0705], ["C", 0.8333, 0.3333, 0.0705], ["C", 0.0, 0.6667, 0.0705], ["C", 0.0, 0.1667, 0.0705], ["Si", 0.1667, 0.5, 0.1129], ["Si", 0.3333, 0.8333, 0.1129], ["Si", 0.1667, 1.0, 0.1129], ["Si", 0.3333, 0.3333, 0.1129], ["Si", 0.5, 0.6667, 0.1129], ["Si", 0.5, 0.1667, 0.1129], ["Si", 0.6667, 0.5, 0.1129], ["Si", 0.8333, 0.8333, 0.1129], ["Si", 0.6667, 1.0, 0.1129], ["Si", 0.8333, 0.3333, 0.1129], ["Si", 0.0, 0.6667, 0.1129], ["Si", 0.0, 0.1667, 0.1129], ["C", 0.1667, 0.6667, 0.1271], ["C", 0.3333, 0.0, 0.1271], ["C", 0.1667, 0.1667, 0.1271], ["C", 0.3333, 0.5, 0.1271], ["C", 0.5, 0.8333, 0.1271], ["C", 0.5, 0.3333, 0.1271], ["C", 0.6667, 0.6667, 0.1271], ["C", 0.8333, 0.0, 0.1271], ["C", 0.6667, 0.1667, 0.1271], ["C", 0.8333, 0.5, 0.1271], ["C", 0.0, 0.8333, 0.1271], ["C", 0.0, 0.3333, 0.1271], ["Si", 0.1667, 0.6667, 0.1694], ["Si", 0.3333, 0.0, 0.1694], ["Si", 0.1667, 0.1667, 0.1694], ["Si", 0.3333, 0.5, 0.1694], ["Si", 0.5, 0.8333, 0.1694], ["Si", 0.5, 0.3333, 0.1694], ["Si", 0.6667, 0.6667, 0.1694], ["Si", 0.8333, 0.0, 0.1694], ["Si", 0.6667, 0.1667, 0.1694], ["Si", 0.8333, 0.5, 0.1694], ["Si", 0.0, 0.8333, 0.1694], ["Si", 0.0, 0.3333, 0.1694], ["C", 1.0, 0.5, 0.1834], ["C", 0.1667, 0.8333, 0.1834], ["C", 0.0, 0.0, 0.1834], ["C", 0.1667, 0.3333, 0.1834], ["C", 0.3333, 0.6667, 0.1834], ["C", 0.3333, 0.1667, 0.1834], ["C", 0.5, 0.5, 0.1834], ["C", 0.6667, 0.8333, 0.1834], ["C", 0.5, 1.0, 0.1834], ["C", 0.6667, 0.3333, 0.1834], ["C", 0.8333, 0.6667, 0.1834], ["C", 0.8333, 0.1667, 0.1834], ["Si", 1.0, 0.5, 0.2259], ["Si", 0.1667, 0.8333, 0.2259], ["Si", 0.0, 0.0, 0.2259], ["Si", 0.1667, 0.3333, 0.2259], ["Si", 0.3333, 0.6667, 0.2259], ["Si", 0.3333, 0.1667, 0.2259], ["Si", 0.5, 0.5, 0.2259], ["Si", 0.6667, 0.8333, 0.2259], ["Si", 0.5, 1.0, 0.2259], ["Si", 0.6667, 0.3333, 0.2259], ["Si", 0.8333, 0.6667, 0.2259], ["Si", 0.8333, 0.1667, 0.2259], ["C", 0.1667, 0.6667, 0.24], ["C", 0.3333, 0.0, 0.24], ["C", 0.1667, 0.1667, 0.24], ["C", 0.3333, 0.5, 0.24], ["C", 0.5, 0.8333, 0.24], ["C", 0.5, 0.3333, 0.24], ["C", 0.6667, 0.6667, 0.24], ["C", 0.8333, 0.0, 0.24], ["C", 0.6667, 0.1667, 0.24], ["C", 0.8333, 0.5, 0.24], ["C", 0.0, 0.8333, 0.24], ["C", 0.0, 0.3333, 0.24], ["H", 0.1667, 0.6667, 0.264], ["H", 0.3333, 0.0, 0.264], ["H", 0.1667, 0.1667, 0.264], ["H", 0.3333, 0.5, 0.264], ["H", 0.5, 0.8333, 0.264], ["H", 0.5, 0.3333, 0.264], ["H", 0.6667, 0.6667, 0.264], ["H", 0.8333, 0.0, 0.264], ["H", 0.6667, 0.1667, 0.264], ["H", 0.8333, 0.5, 0.264], ["H", 0.0, 0.8333, 0.264], ["H", 0.0, 0.3333, 0.264], ["O", 0.2035, 0.309, 0.8209], ["Sc", 0.4187, 0.3193, 0.6859], ["Sc", 0.6087, 0.6785, 0.9306], ["Sc", 0.311, 0.76, 0.8282], ["Al", 0.1858, 0.0026, 0.6736], ["O", 0.498, 0.0096, 0.6499], ["O", 0.4903, 0.9664, 0.8249], ["O", 0.9047, 0.7676, 0.8727], ["O", 0.1439, 0.7857, 0.8329], ["O", 0.1711, 0.824, 0.7671], ["O", 0.1459, 0.3264, 0.6518], ["Al", 0.6941, 0.5888, 0.811], ["O", 0.67, 0.3402, 0.9631], ["O", 0.2195, 0.1344, 0.7706], ["Sc", 0.4809, 0.0985, 0.8579], ["Al", 0.573, 0.3856, 0.9362], ["Al", 0.0017, 0.4647, 0.8947], ["O", 0.8788, 0.4918, 0.8706], ["O", 0.7035, 0.1812, 0.8654], ["Sc", 0.4195, 0.3862, 0.8407], ["O", 0.6499, 0.5066, 0.8463], ["O", 0.6693, 0.8446, 0.9641], ["O", 0.3257, 0.1569, 0.6521], ["O", 0.1488, 0.8251, 0.9615], ["O", 0.2122, 0.1336, 0.7041], ["Al", 0.9499, 0.3403, 0.7333], ["O", 0.822, 0.5685, 0.7165], ["O", 0.1451, 0.3179, 0.9634], ["O", 0.8836, 0.3088, 0.9166], ["O", 0.8562, 0.001, 0.8649], ["O", 0.3377, 0.6882, 0.6529], ["Sc", 0.0274, 0.8159, 0.7969], ["O", 0.6501, 0.9336, 0.7627], ["Al", 0.7717, 0.5776, 0.8769], ["O", 0.9704, 0.121, 0.9136], ["O", 0.6707, 0.5317, 0.9107], ["O", 0.5168, 0.2186, 0.9154], ["O", 0.5031, 0.5188, 0.7989], ["Sc", 0.3339, 0.0393, 0.9307], ["O", 0.8565, 0.8649, 0.7051], ["Al", 0.8378, 0.3431, 0.8447], ["O", 0.5165, 0.4911, 0.9604], ["Sc", 0.8351, 0.5036, 0.6777], ["Al", 0.04, 0.2938, 0.9324], ["Al", 0.9771, 0.8424, 0.9448], ["O", 0.2533, 0.9284, 0.7026], ["O", 0.0439, 0.5137, 0.7569], ["O", 0.8317, 0.1499, 0.9645], ["Sc", 0.5504, 0.7298, 0.7849], ["O", 0.9099, 0.8869, 0.7682], ["O", 0.8499, 0.683, 0.9637], ["Sc", 0.3641, 0.8445, 0.6799], ["Sc", 0.1165, 0.8065, 0.8782], ["O", 0.0956, 0.3626, 0.7085], ["O", 0.1552, 0.4538, 0.9106], ["Al", 0.5004, 0.4646, 0.7583], ["O", 0.6767, 0.3379, 0.6514], ["O", 0.7222, 0.7712, 0.8157], ["O", 0.5014, 0.0752, 0.756], ["O", 0.8237, 0.0649, 0.8043], ["Al", 0.8845, 0.4444, 0.7856], ["Sc", 0.8126, 0.727, 0.7354], ["Al", 0.1533, 0.6574, 0.9462], ["Al", 0.833, 0.1403, 0.8858], ["O", 0.4899, 0.0207, 0.9608], ["O", 0.9588, 0.1814, 0.749], ["O", 0.7291, 0.3034, 0.8122], ["O", 0.1818, 0.8531, 0.6512], ["O", 0.5549, 0.2548, 0.7054], ["O", 0.0134, 0.9816, 0.6527], ["Sc", 0.6616, 0.1622, 0.6769], ["Al", 0.0083, 0.3388, 0.6721], ["O", 0.854, 0.6021, 0.7937], ["O", 0.8535, 0.3276, 0.6982], ["O", 0.2555, 0.5702, 0.853], ["O", 0.3139, 0.6826, 0.9624], ["O", 0.5731, 0.983, 0.7015], ["O", 0.8396, 0.6789, 0.6523], ["Al", 0.1191, 0.4025, 0.835], ["O", 0.8229, 0.8438, 0.9222], ["O", 0.0118, 0.508, 0.9641], ["O", 0.3572, 0.3953, 0.8792], ["O", 0.4924, 0.4708, 0.6542], ["Al", 0.938, 0.9396, 0.892], ["O", 0.3544, 0.7702, 0.7313], ["Sc", 0.6749, 0.1732, 0.9353], ["O", 0.6067, 0.6535, 0.7507], ["Al", 0.2148, 0.6823, 0.7581], ["O", 0.3329, 0.9543, 0.8853], ["O", 0.9959, 0.4402, 0.8159], ["O", 0.7023, 0.0251, 0.9147], ["Al", 0.2034, 0.1474, 0.8101], ["O", 0.3781, 0.392, 0.729], ["Al", 0.8161, 0.9945, 0.9418], ["Sc", 0.6508, 0.1045, 0.7955], ["O", 0.4682, 0.6722, 0.9047], ["O", 0.3261, 0.1635, 0.9625], ["O", 0.5901, 0.3753, 0.7662], ["Al", 0.5199, 0.9314, 0.7372], ["O", 0.9809, 0.3163, 0.864], ["O", 0.0937, 0.9356, 0.9122], ["O", 0.0914, 0.6541, 0.9088], ["O", 0.8453, 0.184, 0.652], ["Al", 0.8522, 0.0172, 0.7665], ["Al", 0.3181, 0.5286, 0.889], ["Al", 0.8385, 0.8404, 0.6676], ["O", 0.6915, 0.8408, 0.6513], ["Al", 0.8577, 0.9516, 0.8277], ["O", 0.7885, 0.2956, 0.7574], ["Al", 0.6196, 0.2683, 0.7422], ["Sc", 0.2781, 0.0177, 0.7423], ["O", 0.361, 0.1764, 0.8327], ["Sc", 0.1653, 0.2447, 0.7319], ["O", 0.0409, 0.9883, 0.822], ["O", 0.0006, 0.491, 0.6526], ["O", 0.977, 0.9878, 0.9654], ["O", 0.3361, 0.689, 0.7887]]}, "structure_after_r2scan": {"lattice_angstrom": [[9.228, 5.328, 0.0], [-9.228, 5.328, 0.0], [0.0, 0.0, 44.584]], "sites_fractional": [["Si", 0.0037, 0.5001, 0.6149], ["Si", 0.1698, 0.8345, 0.6143], ["Si", 0.0059, 0.9999, 0.6146], ["Si", 0.1659, 0.3333, 0.6157], ["Si", 0.3359, 0.6689, 0.6166], ["Si", 0.3353, 0.1654, 0.6145], ["Si", 0.4987, 0.495, 0.6176], ["Si", 0.6696, 0.8336, 0.6151], ["Si", 0.5005, 0.0004, 0.6132], ["Si", 0.6684, 0.3334, 0.6144], ["Si", 0.8343, 0.6676, 0.6143], ["Si", 0.8377, 0.1684, 0.6147], ["C", 0.1685, 0.667, 0.6013], ["C", 0.3344, 0.0003, 0.5997], ["C", 0.1694, 0.1676, 0.6012], ["C", 0.335, 0.5004, 0.6025], ["C", 0.5028, 0.8337, 0.601], ["C", 0.5012, 0.332, 0.6012], ["C", 0.6652, 0.6635, 0.6015], ["C", 0.8382, 0.0015, 0.6013], ["C", 0.6696, 0.1671, 0.6006], ["C", 0.8361, 0.5013, 0.6014], ["C", 0.0016, 0.8326, 0.6003], ["C", 0.0015, 0.3343, 0.6001], ["Si", 0.167, 0.6665, 0.5586], ["Si", 0.3333, 0.0001, 0.5579], ["Si", 0.1669, 0.1668, 0.5585], ["Si", 0.3338, 0.5003, 0.5593], ["Si", 0.5004, 0.8328, 0.5586], ["Si", 0.4999, 0.3331, 0.5586], ["Si", 0.6656, 0.6654, 0.5588], ["Si", 0.8345, 0.0005, 0.5585], ["Si", 0.6672, 0.1667, 0.5582], ["Si", 0.8339, 0.5004, 0.5584], ["Si", 0.0001, 0.8331, 0.5581], ["Si", 0.0004, 0.3336, 0.5582], ["C", 0.1667, 0.5, 0.5442], ["C", 0.3333, 0.8333, 0.5442], ["C", 0.1667, 1.0, 0.5442], ["C", 0.3333, 0.3333, 0.5442], ["C", 0.5, 0.6667, 0.5442], ["C", 0.5, 0.1667, 0.5442], ["C", 0.6667, 0.5, 0.5442], ["C", 0.8333, 0.8333, 0.5442], ["C", 0.6667, 1.0, 0.5442], ["C", 0.8333, 0.3333, 0.5442], ["C", 0.0, 0.6667, 0.5442], ["C", 0.0, 0.1667, 0.5442], ["Si", 0.1667, 0.5, 0.5017], ["Si", 0.3333, 0.8333, 0.5017], ["Si", 0.1667, 1.0, 0.5017], ["Si", 0.3333, 0.3333, 0.5017], ["Si", 0.5, 0.6667, 0.5017], ["Si", 0.5, 0.1667, 0.5017], ["Si", 0.6667, 0.5, 0.5017], ["Si", 0.8333, 0.8333, 0.5017], ["Si", 0.6667, 1.0, 0.5017], ["Si", 0.8333, 0.3333, 0.5017], ["Si", 0.0, 0.6667, 0.5017], ["Si", 0.0, 0.1667, 0.5017], ["C", 0.1667, 0.6667, 0.4876], ["C", 0.3333, 0.0, 0.4876], ["C", 0.1667, 0.1667, 0.4876], ["C", 0.3333, 0.5, 0.4876], ["C", 0.5, 0.8333, 0.4876], ["C", 0.5, 0.3333, 0.4876], ["C", 0.6667, 0.6667, 0.4876], ["C", 0.8333, 0.0, 0.4876], ["C", 0.6667, 0.1667, 0.4876], ["C", 0.8333, 0.5, 0.4876], ["C", 0.0, 0.8333, 0.4876], ["C", 0.0, 0.3333, 0.4876], ["Si", 0.1667, 0.6667, 0.4452], ["Si", 0.3333, 0.0, 0.4452], ["Si", 0.1667, 0.1667, 0.4452], ["Si", 0.3333, 0.5, 0.4452], ["Si", 0.5, 0.8333, 0.4452], ["Si", 0.5, 0.3333, 0.4452], ["Si", 0.6667, 0.6667, 0.4452], ["Si", 0.8333, 0.0, 0.4452], ["Si", 0.6667, 0.1667, 0.4452], ["Si", 0.8333, 0.5, 0.4452], ["Si", 0.0, 0.8333, 0.4452], ["Si", 0.0, 0.3333, 0.4452], ["C", 1.0, 0.5, 0.4312], ["C", 0.1667, 0.8333, 0.4312], ["C", 0.0, 0.0, 0.4312], ["C", 0.1667, 0.3333, 0.4312], ["C", 0.3333, 0.6667, 0.4312], ["C", 0.3333, 0.1667, 0.4312], ["C", 0.5, 0.5, 0.4312], ["C", 0.6667, 0.8333, 0.4312], ["C", 0.5, 1.0, 0.4312], ["C", 0.6667, 0.3333, 0.4312], ["C", 0.8333, 0.6667, 0.4312], ["C", 0.8333, 0.1667, 0.4312], ["Si", 1.0, 0.5, 0.3888], ["Si", 0.1667, 0.8333, 0.3888], ["Si", 0.0, 0.0, 0.3888], ["Si", 0.1667, 0.3333, 0.3888], ["Si", 0.3333, 0.6667, 0.3888], ["Si", 0.3333, 0.1667, 0.3888], ["Si", 0.5, 0.5, 0.3888], ["Si", 0.6667, 0.8333, 0.3888], ["Si", 0.5, 1.0, 0.3888], ["Si", 0.6667, 0.3333, 0.3888], ["Si", 0.8333, 0.6667, 0.3888], ["Si", 0.8333, 0.1667, 0.3888], ["C", 0.1667, 0.6667, 0.3746], ["C", 0.3333, 0.0, 0.3746], ["C", 0.1667, 0.1667, 0.3746], ["C", 0.3333, 0.5, 0.3746], ["C", 0.5, 0.8333, 0.3746], ["C", 0.5, 0.3333, 0.3746], ["C", 0.6667, 0.6667, 0.3746], ["C", 0.8333, 0.0, 0.3746], ["C", 0.6667, 0.1667, 0.3746], ["C", 0.8333, 0.5, 0.3746], ["C", 0.0, 0.8333, 0.3746], ["C", 0.0, 0.3333, 0.3746], ["H", 0.1667, 0.6667, 0.3506], ["H", 0.3333, 0.0, 0.3506], ["H", 0.1667, 0.1667, 0.3506], ["H", 0.3333, 0.5, 0.3506], ["H", 0.5, 0.8333, 0.3506], ["H", 0.5, 0.3333, 0.3506], ["H", 0.6667, 0.6667, 0.3506], ["H", 0.8333, 0.0, 0.3506], ["H", 0.6667, 0.1667, 0.3506], ["H", 0.8333, 0.5, 0.3506], ["H", 0.0, 0.8333, 0.3506], ["H", 0.0, 0.3333, 0.3506], ["Si", 0.9979, 0.4984, 0.0004], ["Si", 0.1626, 0.832, 0.0006], ["Si", 0.9961, 0.9998, 0.0019], ["Si", 0.1617, 0.3304, 0.999], ["Si", 0.329, 0.6684, 0.9984], ["Si", 0.3289, 0.1654, 0.9989], ["Si", 0.4991, 0.496, 0.9981], ["Si", 0.6636, 0.8333, 0.0006], ["Si", 0.4954, 0.001, 0.9979], ["Si", 0.6663, 0.3345, 0.0], ["Si", 0.8335, 0.667, 0.9997], ["Si", 0.8327, 0.1641, 0.0014], ["C", 0.164, 0.6668, 0.0144], ["C", 0.3299, 0.9989, 0.0131], ["C", 0.1648, 0.1664, 0.014], ["C", 0.3326, 0.5001, 0.0115], ["C", 0.4966, 0.8344, 0.0129], ["C", 0.4974, 0.3312, 0.0133], ["C", 0.6639, 0.6646, 0.013], ["C", 0.8301, 0.9982, 0.0155], ["C", 0.6645, 0.1659, 0.013], ["C", 0.8317, 0.4999, 0.0139], ["C", 0.9989, 0.8335, 0.0146], ["C", 0.9975, 0.3323, 0.0144], ["Si", 0.1664, 0.6669, 0.0565], ["Si", 0.3327, 0.9996, 0.0561], ["Si", 0.1667, 0.1668, 0.0563], ["Si", 0.3335, 0.5002, 0.0554], ["Si", 0.499, 0.8336, 0.0559], ["Si", 0.4993, 0.333, 0.0561], ["Si", 0.6658, 0.6658, 0.056], ["Si", 0.8327, 0.9996, 0.0571], ["Si", 0.666, 0.1662, 0.0561], ["Si", 0.833, 0.5, 0.0563], ["Si", 0.0, 0.8332, 0.0568], ["Si", 0.9996, 0.3331, 0.0565], ["C", 0.1667, 0.5, 0.0705], ["C", 0.3333, 0.8333, 0.0705], ["C", 0.1667, 1.0, 0.0705], ["C", 0.3333, 0.3333, 0.0705], ["C", 0.5, 0.6667, 0.0705], ["C", 0.5, 0.1667, 0.0705], ["C", 0.6667, 0.5, 0.0705], ["C", 0.8333, 0.8333, 0.0705], ["C", 0.6667, 1.0, 0.0705], ["C", 0.8333, 0.3333, 0.0705], ["C", 0.0, 0.6667, 0.0705], ["C", 0.0, 0.1667, 0.0705], ["Si", 0.1667, 0.5, 0.1129], ["Si", 0.3333, 0.8333, 0.1129], ["Si", 0.1667, 1.0, 0.1129], ["Si", 0.3333, 0.3333, 0.1129], ["Si", 0.5, 0.6667, 0.1129], ["Si", 0.5, 0.1667, 0.1129], ["Si", 0.6667, 0.5, 0.1129], ["Si", 0.8333, 0.8333, 0.1129], ["Si", 0.6667, 1.0, 0.1129], ["Si", 0.8333, 0.3333, 0.1129], ["Si", 0.0, 0.6667, 0.1129], ["Si", 0.0, 0.1667, 0.1129], ["C", 0.1667, 0.6667, 0.1271], ["C", 0.3333, 0.0, 0.1271], ["C", 0.1667, 0.1667, 0.1271], ["C", 0.3333, 0.5, 0.1271], ["C", 0.5, 0.8333, 0.1271], ["C", 0.5, 0.3333, 0.1271], ["C", 0.6667, 0.6667, 0.1271], ["C", 0.8333, 0.0, 0.1271], ["C", 0.6667, 0.1667, 0.1271], ["C", 0.8333, 0.5, 0.1271], ["C", 0.0, 0.8333, 0.1271], ["C", 0.0, 0.3333, 0.1271], ["Si", 0.1667, 0.6667, 0.1694], ["Si", 0.3333, 0.0, 0.1694], ["Si", 0.1667, 0.1667, 0.1694], ["Si", 0.3333, 0.5, 0.1694], ["Si", 0.5, 0.8333, 0.1694], ["Si", 0.5, 0.3333, 0.1694], ["Si", 0.6667, 0.6667, 0.1694], ["Si", 0.8333, 0.0, 0.1694], ["Si", 0.6667, 0.1667, 0.1694], ["Si", 0.8333, 0.5, 0.1694], ["Si", 0.0, 0.8333, 0.1694], ["Si", 0.0, 0.3333, 0.1694], ["C", 1.0, 0.5, 0.1834], ["C", 0.1667, 0.8333, 0.1834], ["C", 0.0, 0.0, 0.1834], ["C", 0.1667, 0.3333, 0.1834], ["C", 0.3333, 0.6667, 0.1834], ["C", 0.3333, 0.1667, 0.1834], ["C", 0.5, 0.5, 0.1834], ["C", 0.6667, 0.8333, 0.1834], ["C", 0.5, 1.0, 0.1834], ["C", 0.6667, 0.3333, 0.1834], ["C", 0.8333, 0.6667, 0.1834], ["C", 0.8333, 0.1667, 0.1834], ["Si", 1.0, 0.5, 0.2259], ["Si", 0.1667, 0.8333, 0.2259], ["Si", 0.0, 0.0, 0.2259], ["Si", 0.1667, 0.3333, 0.2259], ["Si", 0.3333, 0.6667, 0.2259], ["Si", 0.3333, 0.1667, 0.2259], ["Si", 0.5, 0.5, 0.2259], ["Si", 0.6667, 0.8333, 0.2259], ["Si", 0.5, 1.0, 0.2259], ["Si", 0.6667, 0.3333, 0.2259], ["Si", 0.8333, 0.6667, 0.2259], ["Si", 0.8333, 0.1667, 0.2259], ["C", 0.1667, 0.6667, 0.24], ["C", 0.3333, 0.0, 0.24], ["C", 0.1667, 0.1667, 0.24], ["C", 0.3333, 0.5, 0.24], ["C", 0.5, 0.8333, 0.24], ["C", 0.5, 0.3333, 0.24], ["C", 0.6667, 0.6667, 0.24], ["C", 0.8333, 0.0, 0.24], ["C", 0.6667, 0.1667, 0.24], ["C", 0.8333, 0.5, 0.24], ["C", 0.0, 0.8333, 0.24], ["C", 0.0, 0.3333, 0.24], ["H", 0.1667, 0.6667, 0.264], ["H", 0.3333, 0.0, 0.264], ["H", 0.1667, 0.1667, 0.264], ["H", 0.3333, 0.5, 0.264], ["H", 0.5, 0.8333, 0.264], ["H", 0.5, 0.3333, 0.264], ["H", 0.6667, 0.6667, 0.264], ["H", 0.8333, 0.0, 0.264], ["H", 0.6667, 0.1667, 0.264], ["H", 0.8333, 0.5, 0.264], ["H", 0.0, 0.8333, 0.264], ["H", 0.0, 0.3333, 0.264], ["O", 0.202, 0.3072, 0.8207], ["Sc", 0.4163, 0.3178, 0.6854], ["Sc", 0.61, 0.6752, 0.9311], ["Sc", 0.3115, 0.7607, 0.8295], ["Al", 0.184, 0.001, 0.6732], ["O", 0.4976, 0.0078, 0.6499], ["O", 0.4871, 0.9672, 0.8255], ["O", 0.9022, 0.7638, 0.8725], ["O", 0.1419, 0.7817, 0.833], ["O", 0.1665, 0.8207, 0.7671], ["O", 0.1443, 0.325, 0.6517], ["Al", 0.6915, 0.585, 0.8112], ["O", 0.6684, 0.337, 0.9628], ["O", 0.218, 0.1314, 0.7707], ["Sc", 0.4807, 0.0988, 0.8587], ["Al", 0.5696, 0.3805, 0.9362], ["Al", 0.0001, 0.4623, 0.8949], ["O", 0.8761, 0.4878, 0.8707], ["O", 0.7036, 0.1773, 0.8653], ["Sc", 0.4157, 0.3841, 0.8411], ["O", 0.6462, 0.5041, 0.8466], ["O", 0.6694, 0.8426, 0.9639], ["O", 0.3251, 0.1548, 0.652], ["O", 0.1482, 0.8236, 0.9611], ["O", 0.2081, 0.1308, 0.7037], ["Al", 0.9479, 0.3378, 0.7334], ["O", 0.8237, 0.5699, 0.716], ["O", 0.1453, 0.3161, 0.9633], ["O", 0.8819, 0.3061, 0.9165], ["O", 0.8571, 0.9999, 0.8649], ["O", 0.337, 0.6874, 0.6527], ["Sc", 0.0239, 0.812, 0.7971], ["O", 0.6475, 0.9304, 0.763], ["Al", 0.7694, 0.5737, 0.877], ["O", 0.9705, 0.1199, 0.9136], ["O", 0.668, 0.5264, 0.9107], ["O", 0.5162, 0.2141, 0.9149], ["O", 0.5012, 0.5156, 0.7987], ["Sc", 0.3339, 0.0353, 0.9313], ["O", 0.8551, 0.863, 0.7051], ["Al", 0.8368, 0.3392, 0.8447], ["O", 0.5153, 0.4882, 0.9603], ["Sc", 0.8345, 0.5021, 0.6773], ["Al", 0.0375, 0.2916, 0.9329], ["Al", 0.9767, 0.8404, 0.9448], ["O", 0.2503, 0.9264, 0.7027], ["O", 0.0414, 0.5106, 0.7572], ["O", 0.8327, 0.1487, 0.9642], ["Sc", 0.5466, 0.7255, 0.785], ["O", 0.9073, 0.8837, 0.7681], ["O", 0.8487, 0.6812, 0.9633], ["Sc", 0.3625, 0.8433, 0.6794], ["Sc", 0.1145, 0.804, 0.878], ["O", 0.0933, 0.3605, 0.7085], ["O", 0.1528, 0.4513, 0.9109], ["Al", 0.4977, 0.4616, 0.758], ["O", 0.6754, 0.3359, 0.6514], ["O", 0.7204, 0.7678, 0.8156], ["O", 0.4993, 0.0725, 0.7562], ["O", 0.821, 0.0611, 0.8045], ["Al", 0.8808, 0.4401, 0.7857], ["Sc", 0.8086, 0.7241, 0.7352], ["Al", 0.1516, 0.6548, 0.9463], ["Al", 0.8332, 0.1382, 0.8861], ["O", 0.4897, 0.0174, 0.9607], ["O", 0.9548, 0.1774, 0.7488], ["O", 0.7262, 0.2998, 0.8124], ["O", 0.1818, 0.8524, 0.651], ["O", 0.5512, 0.2509, 0.7054], ["O", 0.012, 0.9798, 0.6526], ["Sc", 0.6601, 0.1597, 0.6768], ["Al", 0.0067, 0.337, 0.672], ["O", 0.8512, 0.5983, 0.794], ["O", 0.8515, 0.3258, 0.6984], ["O", 0.2544, 0.5663, 0.8536], ["O", 0.3124, 0.6801, 0.9622], ["O", 0.5699, 0.9818, 0.7018], ["O", 0.8385, 0.677, 0.6522], ["Al", 0.1178, 0.4002, 0.8351], ["O", 0.8224, 0.8413, 0.9218], ["O", 0.0103, 0.5056, 0.964], ["O", 0.3507, 0.3878, 0.8797], ["O", 0.4919, 0.4698, 0.654], ["Al", 0.9373, 0.9373, 0.8919], ["O", 0.3518, 0.7673, 0.7323], ["Sc", 0.6743, 0.1698, 0.9356], ["O", 0.6016, 0.6507, 0.7505], ["Al", 0.2119, 0.6801, 0.7591], ["O", 0.3309, 0.9502, 0.8851], ["O", 0.9928, 0.4347, 0.8159], ["O", 0.7024, 0.0224, 0.9148], ["Al", 0.2019, 0.145, 0.8101], ["O", 0.375, 0.3884, 0.7289], ["Al", 0.8167, 0.9921, 0.9419], ["Sc", 0.6478, 0.1004, 0.796], ["O", 0.4704, 0.6671, 0.9044], ["O", 0.3275, 0.1626, 0.9622], ["O", 0.5911, 0.3757, 0.7653], ["Al", 0.5173, 0.9283, 0.7375], ["O", 0.9804, 0.3143, 0.8642], ["O", 0.0924, 0.9331, 0.9118], ["O", 0.0907, 0.652, 0.9087], ["O", 0.8442, 0.1831, 0.6519], ["Al", 0.8495, 0.0139, 0.7667], ["Al", 0.3162, 0.5241, 0.8898], ["Al", 0.8374, 0.8381, 0.6675], ["O", 0.6913, 0.8393, 0.6511], ["Al", 0.856, 0.9481, 0.8277], ["O", 0.7862, 0.2925, 0.7574], ["Al", 0.6174, 0.2647, 0.742], ["Sc", 0.2761, 0.0139, 0.7423], ["O", 0.3595, 0.1752, 0.833], ["Sc", 0.1621, 0.2409, 0.7318], ["O", 0.0396, 0.9857, 0.822], ["O", 0.999, 0.4889, 0.6525], ["O", 0.9763, 0.9855, 0.9651], ["O", 0.3333, 0.688, 0.7899]]}, "definitions": "The barrier for holes is the channel's valence edge less the insulator's, and that for electrons is the insulator's conduction edge less the channel's. By our own rule, the glass's valence edge passes over one filled level for every 20 anions, which in oxides usually puts it 0.2 to 0.7 eV under the highest, and with nitrogen can put it further. Its conduction edge passes over up to as many empty levels that are spread over fewer than ten atoms.", "run_times": ["r²SCAN and HSE06 on the channel's crystal (8 atoms): 8 s on 16 vCPUs (Intel Xeon).", "melt, quench and vibrations of the glass with PET-MAD, 6 runs (120 atoms): 1,468 to 2,858 s each on 4 vCPUs (AMD EPYC, Intel Xeon).", "r²SCAN relaxation of the glass in the DFT code, 6 runs (120 atoms): 139 to 681 s each on 16 vCPUs (AMD EPYC).", "levels of the glass in the DFT code, once with HSE06 and twice with dielectric-dependent PBE0, 6 runs (120 atoms): 236 to 462 s each on 16 vCPUs (AMD EPYC, Intel Xeon).", "melt and quench of the insulator on the channel with PET-MAD, 10 runs (285 atoms): 1,368 to 2,111 s each on 16 vCPUs (AMD EPYC).", "r²SCAN relaxation of the stack in the DFT code, 10 runs (381 atoms): 144 to 505 s each on 16 vCPUs (AMD EPYC, Intel Xeon)."]}